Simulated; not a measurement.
{"formula": "CuMg14ZnO16", "space_group": "P4/mmm", "property": "refractive index and optical absorption", "method": {"name": "r²SCAN by independent particles, moved to HSE06's gap, without excitons, local fields, phonons or spin–orbit coupling", "program": "dft", "known_error": "We have no test on magnets, and in our tests on 54 other crystals with direct gaps over 1.2 eV, it missed the refractive index measured below the gap by 3% on average."}, "notes": ["The onsets share the error of HSE06's gap. In our tests on nine magnetic oxides of copper, HSE06's gap was always wider than the measured one, by 1.4 eV on average.", "The remaining notes are on the crystal's structure and ground state.", "r²SCAN can choose the wrong magnetic order, or give one to a crystal that really has none."], "caution": "Some of these results are doubtful; see the notes after them.", "values": {"refractive_index_at_long_wavelengths": 1.74, "electronic_permittivity": 3.03, "refractive_index_at_589_nm": 1.78, "refractive_index_at_589_nm_by_polarisation": {"across c": 1.71, "along c": 1.92}, "birefringence_at_long_wavelengths": 0.148, "birefringence_at_589_nm": 0.228, "abbe_number": 15, "onset_of_direct_absorption_at_1_per_μm_eV": 3.14, "onset_above_band_gap_eV": 0.08, "onset_of_direct_absorption_at_10_per_μm_eV": 3.14, "direct_absorption_at_589_nm_per_μm": 0, "efficiency_of_an_ideal_solar_cell_0.5_μm_thick_by_direct_absorption_percent": 1.7}, "structure": {"cell": {"a": 8.431, "c": 4.202}, "sites": [["Cu", "1a", 0, 0, 0], ["Mg", "2f", 0, 0.5, 0], ["Mg", "4j", 0.2495, 0.2495, 0], ["Mg", "4m", 0.2495, 0, 0.5], ["Mg", "4o", 0.2498, 0.5, 0.5], ["Zn", "1c", 0.5, 0.5, 0], ["O", "1b", 0, 0, 0.5], ["O", "1d", 0.5, 0.5, 0.5], ["O", "2e", 0, 0.5, 0.5], ["O", "4k", 0.2498, 0.2498, 0.5], ["O", "4l", 0.2523, 0, 0], ["O", "4n", 0.2469, 0.5, 0]], "relaxed_in": "r²SCAN", "starting_structure": "a calculated one from the Alexandria database"}, "ground_state": {"method": "r²SCAN", "program": "dft", "energy_above_hull_meV_per_atom": 22, "magnetic_order": "antiferromagnetic"}, "notes_on_the_results": {"notes": ["Every transition is moved up by 2.42 eV, which makes the least direct gap 3.14 eV, as in HSE06. The band gap in HSE06 is 3.06 eV, and without phonons nothing is absorbed between the two. The calculated cell, of 64 atoms, is nearly 32 copies of a smaller one, whose bands it folds together, so the least direct gap here may be an indirect gap of that smaller cell.", "The transition across r²SCAN's least direct gap is weak: its Kane energy 2|p|²/m is 0.06 eV, as a mean over polarisations (0.00 across c and 0.17 along c). No transition at that point up to 3.0 eV higher has a mean Kane energy of 1 eV. But absorption is strong just above that gap, so the transition across the least direct gap doesn't describe the edge.", "Some polarisation reaches 1 per μm at 3.14 eV, and each has done so by 4.28 eV. But they don't all reach it at once until 4.63 eV. By axis, it is first reached at 3.15 eV across c and 3.14 eV along c.", "Up to 10 eV, the mean ε₂, smoothed by 0.1 eV, has peaks of 0.95 at 3.6 eV, 0.91 at 4.3 eV, 0.40 at 5.0 eV and 0.38 at 5.9 eV.", "Sunlight (AM1.5G) offers 1.6 mA/cm² above the band gap of 3.06 eV, of which a film 500 nm thick on a mirror, with no reflection at its front, absorbs 0.7 by direct transitions. With only the radiative loss of a perfect absorber with that gap, a film's efficiency would be 1.7%. That is as uncertain as the absorption near the edge.", "The shift exceeds the gap that it corrects, so the strength of the absorption near the edge is uncertain. Where that absorption is strong, the index is uncertain too, even at long wavelengths. In a magnet one shift for all transitions is crude, and those within an ion's own shell, which colour many such crystals, are missing. Its magnetic order, with its orbitals, has less symmetry than the given structure, and so adds to any difference between polarisations. Domains, or warmth, would average that part out.", "The order of its spins splits polarisations that the given structure makes alike, so the spread of the onsets is unsure, and the birefringence may owe something to that order.", "The remaining notes are on the crystal's structure and ground state.", "A distortion to a lower symmetry strains the crystal by up to 0.9% and shifts atoms by up to 0.07 Å, which is averaged out in the structure that is given.", "Without a U, the gap in r²SCAN of a compound with moments on an open d shell can be several times too narrow."]}, "run_times": {"this_property": ["HSE06 single point with band energies (64 atoms, 8 k-points, bands at 7 k-points, spin-polarised): 78 s on 32 vCPUs (AMD EPYC).", "r²SCAN single point with independent-particle optics (64 atoms, 96 k-points, 48-point k-mesh for the optics, 416 bands, k·p interpolation between the k-points, spin-polarised): 3.3 min on 16 vCPUs (AMD EPYC).", "r²SCAN single point with independent-particle optics (64 atoms, 96 k-points, 1 k-point for the optics, 76 empty bands, spin-polarised): 1.7 min on 16 vCPUs (AMD EPYC).", "Together these used 2.0 vCPU-hours."]}}